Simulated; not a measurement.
{"material": "amorphous Ta₀.₈Hf₀.₂O₂.₀₆N₀.₂₃ on 4H-SiC", "family": "amorphous insulators on GaN and silicon carbide", "design": {"channel": "4H-SiC", "host": "Ta", "guest": "Hf", "share": 0.2, "nitrogen": 0.1}, "what": "one cell of amorphous Ta₀.₈Hf₀.₂O₂.₀₆N₀.₂₃", "formula": "Hf6Ta24N6O63", "method": "Quenched from the melt with the learned potential PET-MAD, which also gave the vibrations, and relaxed with its cell in r²SCAN (our DFT code). The gap with vibrations is from one snapshot, so its difference from the gap at rest is noisy. A gap is at Γ. It passes over one filled level for every 20 anions, and up to as many empty ones that are spread over fewer than ten atoms. The optical permittivity is from r²SCAN in VASP.", "check_against_measurements": {"summary": "Barriers for holes were compared with 18 photoemission values from three groups, mostly of simple oxides on GaN. A change of insulator within one group's values was 0.63 eV off, against 1.03 eV for predicting no change, but among the metal oxides alone it was hardly better than predicting no change. Barriers for electrons failed the same check (1.6 eV off, no better than no change), and oxynitrides, the interface's own dipole and the other properties are unchecked.", "properties": {"barrier for holes": {"bar": "missed, with an error in a change of 0.63 eV, where 0.5 was allowed and predicting no change gives 1.03", "least_change_taken_as_resolved": "0.65 eV"}}, "failed": {"barrier for electrons": "an error in a change of 1.63 eV, against a bar of 0.50 and 1.60 for predicting no change"}}, "known_limit": "Against 12 measured cases on GaN and SiC, ten of this method's conduction edges were within about 0.8 eV, as often high as low. MgO's was about 3 eV too low, and that of an oxide of Al and Ti 1.5 eV too high. So a change in the barrier for electrons between insulators was no better than predicting none.", "caveats": ["By our own rule, a cell is partly crystallised if its cations' strongest Bragg peak is over half a perfect crystal's. Glassy ones have 0.15 to 0.4 of it, and some lie between.", "The hybrid's gaps of these glasses can miss those of real films by about 2 eV either way. Silica's is 9.9 eV against a measured 8.9 (Afanas'ev and Stesmans, 2000), and MgO's barriers on GaN are 2.3 eV for holes and 0.1 for electrons, against a measured 1.2 and 2.8 (Supardan and colleagues, 2019)."], "quench_ps": 13.8, "partly_crystallised": false, "density_g_cm3": 7.383, "optical_permittivity_zz": 4.166, "gap_ev": {"r2scan": 3.484, "hse06": 4.38, "dielectric_dependent_pbe0": 5.056, "dielectric_dependent_pbe0_with_vibrations": 4.904}, "cations": {"Hf": {"anions_around": 6.0, "median_bond_angstrom": 2.091}, "Ta": {"anions_around": 5.625, "median_bond_angstrom": 1.978}}, "largest_force_left_ev_angstrom": 0.327, "structure_from_learned_potential": {"lattice_angstrom": [[11.511, 0.0, 0.0], [0.0, 11.511, 0.0], [0.0, 0.0, 11.511]], "sites_fractional": [["O", 0.6356, 0.6076, 0.4533], ["Ta", 0.4558, 0.2912, 0.427], ["Ta", 0.0039, 0.0807, 0.1843], ["O", 0.8141, 0.5705, 0.6611], ["O", 0.4712, 0.6001, 0.9651], ["O", 0.1446, 0.8719, 0.7522], ["O", 0.121, 0.248, 0.5026], ["Hf", 0.8433, 0.165, 0.7882], ["O", 0.2683, 0.538, 0.1107], ["O", 0.8127, 0.3984, 0.4666], ["Ta", 0.0786, 0.0003, 0.6869], ["O", 0.8754, 0.7864, 0.153], ["O", 0.5871, 0.9483, 0.5953], ["O", 0.2437, 0.9577, 0.3712], ["N", 0.5871, 0.3138, 0.5294], ["Ta", 0.739, 0.514, 0.0704], ["O", 0.8755, 0.9979, 0.2432], ["O", 0.3722, 0.4304, 0.4134], ["Ta", 0.7804, 0.5513, 0.506], ["O", 0.7445, 0.0997, 0.443], ["O", 0.5313, 0.2538, 0.2892], ["Ta", 0.657, 0.9625, 0.4425], ["O", 0.1945, 0.7403, 0.9733], ["O", 0.2534, 0.5118, 0.8919], ["Ta", 0.7497, 0.8956, 0.1722], ["O", 0.2071, 0.0433, 0.5783], ["O", 0.5205, 0.0237, 0.3794], ["N", 0.0801, 0.4099, 0.0297], ["Ta", 0.2918, 0.5046, 0.2863], ["O", 0.6033, 0.4241, 0.0677], ["Ta", 0.3704, 0.1404, 0.9114], ["O", 0.0081, 0.95, 0.5458], ["O", 0.7034, 0.6391, 0.9638], ["O", 0.2161, 0.7956, 0.2015], ["O", 0.429, 0.8266, 0.983], ["O", 0.1136, 0.1609, 0.7379], ["O", 0.0684, 0.1089, 0.3308], ["Ta", 0.568, 0.7357, 0.9488], ["O", 0.7339, 0.1992, 0.9301], ["O", 0.635, 0.8198, 0.0782], ["O", 0.9055, 0.2319, 0.6321], ["Ta", 0.6613, 0.0756, 0.9989], ["Hf", 0.2854, 0.8833, 0.0504], ["O", 0.0532, 0.637, 0.1353], ["O", 0.1916, 0.3788, 0.2534], ["Ta", 0.0773, 0.2917, 0.6494], ["Ta", 0.2035, 0.1077, 0.4298], ["O", 0.9303, 0.02, 0.7638], ["Ta", 0.5124, 0.243, 0.678], ["O", 0.5831, 0.7856, 0.7954], ["O", 0.8883, 0.648, 0.4399], ["Ta", 0.1418, 0.5904, 0.9978], ["O", 0.4303, 0.7722, 0.3549], ["O", 0.3909, 0.2156, 0.5658], ["Ta", 0.2051, 0.3177, 0.0925], ["O", 0.2201, 0.6274, 0.3541], ["O", 0.1491, 0.1719, 0.1217], ["N", 0.4563, 0.5605, 0.2319], ["O", 0.6178, 0.9866, 0.873], ["O", 0.6356, 0.0455, 0.1687], ["Ta", 0.4509, 0.4882, 0.086], ["Ta", 0.2738, 0.7968, 0.3627], ["O", 0.9972, 0.437, 0.6826], ["Ta", 0.0347, 0.7883, 0.191], ["N", 0.4585, 0.3648, 0.7706], ["Hf", 0.4739, 0.0952, 0.2285], ["O", 0.334, 0.1742, 0.3523], ["Ta", 0.3269, 0.468, 0.7557], ["Hf", 0.7543, 0.2465, 0.5322], ["O", 0.3794, 0.8661, 0.7193], ["Hf", 0.5831, 0.6815, 0.3079], ["Ta", 0.5194, 0.9358, 0.7409], ["Ta", 0.9825, 0.5913, 0.7299], ["N", 0.672, 0.847, 0.3167], ["O", 0.9619, 0.739, 0.6442], ["O", 0.9213, 0.1995, 0.1102], ["O", 0.9518, 0.2624, 0.8712], ["Ta", 0.9284, 0.3436, 0.0169], ["O", 0.7894, 0.8639, 0.5116], ["O", 0.2183, 0.3783, 0.6751], ["Ta", 0.9361, 0.808, 0.5011], ["O", 0.0683, 0.9386, 0.115], ["N", 0.454, 0.1027, 0.7693], ["O", 0.0069, 0.6029, 0.8895], ["O", 0.8251, 0.4457, 0.9378], ["Hf", 0.2547, 0.748, 0.6823], ["O", 0.139, 0.616, 0.6996], ["O", 0.4896, 0.1367, 0.0268], ["O", 0.274, 0.0166, 0.9359], ["O", 0.2299, 0.7792, 0.5212], ["O", 0.6964, 0.6095, 0.2015], ["O", 0.0296, 0.8047, 0.3523], ["O", 0.3615, 0.9855, 0.1655], ["O", 0.3754, 0.3445, 0.1182], ["O", 0.7933, 0.9866, 0.0279], ["O", 0.8525, 0.424, 0.1498], ["O", 0.3688, 0.6087, 0.6894], ["O", 0.6879, 0.1936, 0.6927], ["O", 0.2734, 0.267, 0.9358]]}, "structure_after_r2scan": {"lattice_angstrom": [[10.737, -0.115, 0.141], [-0.115, 11.553, -0.086], [0.141, -0.086, 11.8]], "sites_fractional": [["O", 0.6523, 0.61, 0.4247], ["Ta", 0.4486, 0.2911, 0.412], ["Ta", 0.0459, 0.0933, 0.2031], ["O", 0.805, 0.5816, 0.6514], ["O", 0.4419, 0.7123, 0.9975], ["O", 0.1399, 0.8555, 0.7643], ["O", 0.1023, 0.1919, 0.566], ["Hf", 0.807, 0.1415, 0.79], ["O", 0.2348, 0.5747, 0.117], ["O", 0.8193, 0.3958, 0.4705], ["Ta", 0.0955, 0.9891, 0.6987], ["O", 0.8903, 0.8222, 0.1411], ["O", 0.5947, 0.9283, 0.6034], ["O", 0.271, 0.9567, 0.3877], ["N", 0.5742, 0.3019, 0.5232], ["Ta", 0.7179, 0.5061, 0.0488], ["O", 0.8729, 0.0405, 0.2122], ["O", 0.373, 0.4319, 0.3887], ["Ta", 0.79, 0.5528, 0.4951], ["O", 0.7715, 0.0894, 0.4648], ["O", 0.5369, 0.2415, 0.2833], ["Ta", 0.6848, 0.9485, 0.4605], ["O", 0.1563, 0.7627, 0.0131], ["O", 0.2842, 0.5358, 0.9153], ["Ta", 0.7535, 0.9185, 0.1769], ["O", 0.2461, 0.0136, 0.6017], ["O", 0.5394, 0.0169, 0.3984], ["N", 0.0609, 0.4207, 0.0122], ["Ta", 0.2823, 0.5047, 0.2708], ["O", 0.5559, 0.4675, 0.0086], ["Ta", 0.3204, 0.1344, 0.8818], ["O", 0.0323, 0.9395, 0.5544], ["O", 0.7158, 0.6547, 0.9664], ["O", 0.2471, 0.7948, 0.2009], ["O", 0.4912, 0.9253, 0.9453], ["O", 0.1588, 0.138, 0.775], ["O", 0.0836, 0.1048, 0.3559], ["Ta", 0.6158, 0.7835, 0.9658], ["O", 0.7528, 0.1792, 0.9598], ["O", 0.6096, 0.7959, 0.1377], ["O", 0.8887, 0.2282, 0.6506], ["Ta", 0.6171, 0.0688, 0.9848], ["Hf", 0.3204, 0.8698, 0.0394], ["O", 0.0089, 0.6308, 0.1271], ["O", 0.1522, 0.3929, 0.2448], ["Ta", 0.0593, 0.2694, 0.7054], ["Ta", 0.2194, 0.1, 0.4715], ["O", 0.9312, 0.0216, 0.7563], ["Ta", 0.4856, 0.2355, 0.6676], ["O", 0.6171, 0.8012, 0.8054], ["O", 0.9265, 0.6313, 0.4386], ["Ta", 0.104, 0.588, 0.9972], ["O", 0.4449, 0.7699, 0.3683], ["O", 0.3551, 0.2132, 0.5466], ["Ta", 0.1872, 0.315, 0.0969], ["O", 0.2169, 0.6255, 0.3499], ["O", 0.2094, 0.1665, 0.1543], ["N", 0.4477, 0.585, 0.21], ["O", 0.6586, 0.0305, 0.8245], ["O", 0.626, 0.0502, 0.1501], ["Ta", 0.4096, 0.552, 0.0594], ["Ta", 0.2784, 0.7948, 0.3618], ["O", 0.9788, 0.4266, 0.7075], ["Ta", 0.0587, 0.788, 0.1669], ["N", 0.4389, 0.3591, 0.7609], ["Hf", 0.4674, 0.0752, 0.2614], ["O", 0.3308, 0.1672, 0.3517], ["Ta", 0.313, 0.4773, 0.7622], ["Hf", 0.7545, 0.2471, 0.5354], ["O", 0.3805, 0.8316, 0.7257], ["Hf", 0.5953, 0.6908, 0.2808], ["Ta", 0.5188, 0.9256, 0.7481], ["Ta", 0.9643, 0.5817, 0.7374], ["N", 0.7032, 0.8573, 0.321], ["O", 0.01, 0.71, 0.6349], ["O", 0.9977, 0.2216, 0.105], ["O", 0.9573, 0.2445, 0.853], ["Ta", 0.9092, 0.3258, 0.9986], ["O", 0.8217, 0.8396, 0.5092], ["O", 0.2, 0.3685, 0.6974], ["Ta", 0.9845, 0.7911, 0.4928], ["O", 0.0947, 0.9541, 0.1346], ["N", 0.4322, 0.0917, 0.7513], ["O", 0.9731, 0.6245, 0.8916], ["O", 0.8235, 0.4442, 0.9204], ["Hf", 0.2355, 0.73, 0.6722], ["O", 0.1488, 0.5884, 0.7448], ["O", 0.47, 0.1531, 0.9776], ["O", 0.2587, 0.9994, 0.9421], ["O", 0.2018, 0.7681, 0.5142], ["O", 0.7129, 0.5878, 0.1863], ["O", 0.0505, 0.8068, 0.3346], ["O", 0.3839, 0.9722, 0.1543], ["O", 0.3463, 0.3917, 0.1169], ["O", 0.7257, 0.9191, 0.0005], ["O", 0.7936, 0.3729, 0.1161], ["O", 0.3681, 0.597, 0.6719], ["O", 0.6657, 0.2069, 0.6917], ["O", 0.2459, 0.2696, 0.9432]]}, "run_times": ["r²SCAN and HSE06 on the channel's crystal in our DFT code (8 atoms): 8 s on 16 vCPUs (Intel Xeon).", "melt, quench and vibrations of the glass with PET-MAD, 6 runs (99 atoms): 874 to 940 s each on 4 vCPUs (Intel Xeon).", "r²SCAN relaxation of the glass in our DFT code, 6 runs (99 atoms): 133 to 1,050 s each on 16 vCPUs (AMD EPYC, Intel Xeon).", "levels of the glass in our DFT code, once with HSE06 and twice with dielectric-dependent PBE0, 6 runs (99 atoms): 275 to 479 s each on 16 vCPUs (AMD EPYC, Intel Xeon).", "melt and quench of the insulator on the channel with PET-MAD, 10 runs (278 atoms): 1,269 to 2,013 s each on 16 vCPUs (AMD EPYC).", "r²SCAN relaxation of the stack in our DFT code, 10 runs (374 atoms): 279 to 721 s each on 16 vCPUs (AMD EPYC, Intel Xeon)."]}